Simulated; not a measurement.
{"formula": "GaVBr4", "space_group": "C2/m", "property": "relaxed structure and formation energy", "method": {"name": "r²SCAN+U+rVV10 (U = 1 eV on V)", "program": "dft", "known_error": "On oxides and halides with a U in our tests, it missed measured formation enthalpies by 0.03 eV per atom and volumes by 2% on average. Its competing phases and elements may have used any of our builds. Put on one zero, their energies agreed within 0.13 meV per atom in nine of ten, but about one magnetic run in fifty ended in another state."}, "notes": ["A learned potential took the relaxation's first steps, and DFT finished it. No distortion of lower symmetry was looked for, except any that an order of spins or orbitals brings, so the crystal may be unstable against one.", "The hull is built from a list of measured and predicted phases of these elements, in the same method. Most of those were relaxed by a learned potential and then loosely by DFT, which in a few left the potential's cell as it was.", "The energies of the metals with a U, and of O₂, F₂ and Cl₂, each have a shift that is fitted to measured formation enthalpies.", "A label such as Ga1 counts that element's sites, in the structure's order.", "Our list of phases has no other structure of this formula, so none was compared.", "Its gap is called direct or indirect in the zone of the magnetic cell, which is twice as large as the crystal's primitive cell and folds its bands.", "In our tests on five chlorides and bromides, the gap in r²SCAN with a U was up to 1.5 eV too narrow.", "r²SCAN+U+rVV10 can choose the wrong magnetic order, or give one to a crystal that really has none."], "caution": "Some of these results are doubtful; see the notes after them.", "structure": {"cell": {"a": 13.614, "b": 7.621, "c": 13.787, "beta": 107.16}, "sites": [["Ga", "2a", 0, 0, 0], ["Ga", "2d", 0, 0.5, 0.5], ["Ga", "4i", 0.2443, 0, 0.2495], ["V", "8j", 0.0089, 0.2489, 0.2654], ["Br", "4i", 0.1088, 0, 0.8382], ["Br", "4i", 0.1237, 0, 0.3757], ["Br", "4i", 0.3805, 0, 0.6151], ["Br", "4i", 0.3968, 0, 0.1532], ["Br", "8j", 0.1062, 0.2593, 0.6109], ["Br", "8j", 0.1346, 0.2592, 0.154]], "relaxed_in": "r²SCAN+U+rVV10 (U = 1 eV on V)", "before_relaxation": {"source": "a calculated one from the Alexandria database", "space_group": "Imma", "cell": {"a": 7.678, "b": 8.434, "c": 11.844}, "sites": [["Ga", "4a", 0, 0, 0], ["V", "4c", 0.25, 0.25, 0.25], ["Br", "8h", 0, 0.0407, 0.2464], ["Br", "8i", 0.2411, 0.25, 0.4639]]}}, "values": {"formation_energy_eV_per_atom": -0.927, "energy_above_hull_meV_per_atom": 97, "band_gap_eV": 0.28, "gap_is_direct": false, "least_direct_gap_eV": 0.59, "density_g_per_cm3": 4.28, "volume_Å3_per_atom": 28.47, "magnetic_order": "antiferromagnetic", "kind_of_order_is_decided_in_this_method": true, "net_moment_μB_per_formula_unit": 0.0, "dimensions_of_bonding": 3, "is_polar": false, "nearest_neighbours_Å": {"Ga–Br": 2.55, "V–Br": 2.62}, "neighbours": {"Ga1": "6 Br (2 at 3.02 and 4 at 3.08 Å) [GaBr₆ octahedron, angles 79 to 101°]", "Ga2": "6 Br (4 at 2.55 and 2 at 2.59 Å) [GaBr₆ octahedron]", "Ga3": "6 Br at 2.59 to 2.98 Å [GaBr₆ octahedron, uneven bonds, angles 76 to 99°]", "V": "6 Br (2 at 2.62, 3 at 2.64 and 1 at 2.68 Å) [VBr₆ octahedron, angles 85 to 96°]", "Br1, Br2 and Br4": "2 V at 2.62 to 2.64 Å and 1 Ga at 2.72 to 3.02 Å", "Br3": "1 Ga at 2.59 Å and 2 V at 2.68 Å", "Br5 and Br6": "2 Ga (1 at 2.55 to 2.59 and 1 at 2.98 to 3.08 Å) and 1 V at 2.62 to 2.64 Å"}, "shortest_distances_of_other_pairs_Å": {"Ga–V": 3.79, "V–V": 3.79}, "lowest_mixture_of_other_formulas": [{"formula": "GaBr2", "space_group": "C2/m", "share_of_atoms": 0.5, "formation_energy_eV_per_atom": -0.838, "structure_is_from": "Alexandria"}, {"formula": "VBr2", "space_group": "P-3m1", "share_of_atoms": 0.5, "formation_energy_eV_per_atom": -1.209, "structure_is_from": "the Materials Project"}], "energy_above_that_mixture_meV_per_atom": 97}, "notes_on_the_results": {"notes": ["The crystal's relaxation began in space group Imma with 12 atoms in the primitive cell, and didn't keep that symmetry.", "Through its 6 Br, each Ga shares edges with 2 Ga and 4 V. Through its 6 Br, V shares edges with 4 Ga and 2 V.", "The formation energy is relative to α-Ga, V's fitted energy and solid Br₂.", "Against the structure on which the magnetic orders were first compared, the lowest one's relaxation shifts atoms by up to 0.33 Å.", "Occupations of the d shells' natural orbitals, out of 1 for each spin, with U = 1 eV on V: V, majority 0.99, 0.98, 0.95, 0.19, 0.18 and minority 0.14, 0.13, 0.04, 0.03 × 2.", "The electrons with a U may settle in several states, and this is the lowest that a search found in this cell."]}, "run_times": {"relaxation_and_ground_state": ["The learned potential PET-OMat, first guess at the structure, which DFT may not use (12 atoms): 7 s on 4 vCPUs (Intel Xeon).", "r²SCAN+U+rVV10 single point, 7 runs (12 atoms): from 16 s (108 k-points, light settings) to 27 s (3×3×3 k-mesh, spin-polarised) on 4 vCPUs (Intel Xeon), summing to 2.5 min.", "r²SCAN+U+rVV10 single point, 33 runs (spin-polarised): from 6 s (12 atoms, 75 k-points, light settings) to 1.7 min (48 atoms, 48 k-points, light settings) on 16 vCPUs, summing to 14 min.", "r²SCAN+U+rVV10 search for the lowest filling of the orbitals (12 atoms, 2×2×2 k-mesh, spin-polarised, light settings): 27 s on 4 vCPUs (Intel Xeon).", "r²SCAN+U+rVV10 search for the lowest filling of the orbitals (48 atoms, 4 k-points, spin-polarised, light settings): 53 s on 16 vCPUs (Intel Xeon).", "r²SCAN+U+rVV10 relaxation, 9 runs (spin-polarised): from 17 s (12 atoms, 48 k-points, 7 steps) to 6.7 min (48 atoms, 80 k-points, 6 steps) on 16 vCPUs, summing to 21 min.", "r²SCAN+U+rVV10 single point with band energies, 2 runs (48 atoms, 36 k-points, spin-polarised): 2.0 min (bands at 22 k-points) and 3.1 min (bands at 47 k-points) on 16 vCPUs (Intel Xeon).", "Together these used 11 vCPU-hours."]}}